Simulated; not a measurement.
{"defect": "Ga in place of Hf", "place": "2.6 Å into the amorphous HfO₂ from interface 2, amorphous InGa₃Zn₂O₈ over amorphous HfO₂", "stack": "amorphous HfO₂ on amorphous InGa₃Zn₂O₈", "series": ["Ga on the Hf site of amorphous HfO₂ in a stack of amorphous HfO₂ on amorphous InGa₃Zn₂O₈, by its depth at interface 2, amorphous InGa₃Zn₂O₈ over amorphous HfO₂"], "model": "The clean cell has 260 atoms and is 11.0 × 11.0 Å in the plane. It repeats 14 Å of amorphous InGa₃Zn₂O₈ and 12 Å of amorphous HfO₂, with no vacuum. The periodic stack has 14 Å of amorphous InGa₃Zn₂O₈ and 12 Å of amorphous HfO₂, with two abrupt interfaces and no hydrogen. Both glasses were melted and quenched together, with walls to keep their cations from mixing, on the learned potential NEP89, and then annealed on the learned potential PET-MAD, while a restraint kept the layers from polarising along the normal. This one was chosen from 8 that r²SCAN relaxed, by their energies, gaps, built-in fields and odd coordinations. It was quenched as InGaZnO₄, and Ga then replaced half of the In, evenly in depth and on the sites with fewer neighbours. r²SCAN aged it by keeping whichever of 601 local disturbances lowered it, and relaxed its atoms and its period at a fixed area. The glass rearranged on that replacement, with atoms moving by up to 2.3 Å, so a site may have other neighbours than in the InGaZnO₄ stack. It is one model of many possible local structures.", "method": "Plane-wave PAW DFT in our DFT code, with waves that fade out about a cutoff of 510 eV and end at 561, the one k-point (¼, ¼, ¼) and 0.01 eV of Gaussian smearing. The meta-GGA r²SCAN and the screened hybrid HSE06 each relaxed all the atoms, at a fixed lattice. The learned potential PET-MAD, which knows no charge, relaxed 88 starts near this site and proposed 25 forms. Rough neutral single points, and then the relaxed states' orbitals, suggested which charges could be stable with the Fermi level between about -0.2 and 4.5 eV on HSE06's scale below. No charge past ±4 was tried, nor past ±2 in a cell that differs from the clean one only by an O atom or an added H. r²SCAN relaxed the likeliest forms, and some that were built by rule, with the charge +1, 0 or −1. In each charge that it held, it also relaxed any new form among the lowest two that another learned potential found from those forms and 32 or more distortions. That search had two rounds, whose starts and forms are counted together, repeats included. The second had more and other distortions, and handed up to twice as many forms to r²SCAN. HSE06 relaxed the lowest of them and further starts, with the charge 0 or −1. Each charge's lowest state was then solved again, in every functional, with a free spin and a search for lower electronic states. A charge counts only if it stays at the defect. Its periodic images are removed by this study's own solution of Komsa and Pasquarello's model, with a Gaussian charge and a fitted dipole between layers of calculated permittivity, lined up at the far atoms. As a check, HSE06 relaxed each state again in a cell of twice the area, without that search. A layer's band edges are calculated apart, in the same functional on a k-mesh, and lined up by the potential at its inner atoms. They are the bulk material's, and lack a thin layer's confinement, though a monolayer's are those of the lone sheet. A crystal's have r²SCAN's shift from spin–orbit coupling, which nothing else has, and a glass's lie in the tails of its bands. No energy has vibrations or temperature.", "known_errors": "Against 10 measured levels of dangling bonds at Si and SiC under SiO₂, HSE06 was 0.58 eV off on average (28% of the gap). That failed our check, as it did no better between like cases than predicting no change. On Si its +1/0 levels were on average 0.31 eV too low (28%), and its 0/−1 levels 0.13 eV too high (12%). On SiC those of a C adatom over a second-layer C, which may not be the measured centre, were 2.01 eV too high (62%). Against 46 measured levels of main-group defects in bulk crystals, placed in the middle of such stacks' channels, HSE06 gave a value for 43, and was 0.13 eV off on average (7% of the gap). That missed our marks, but beat predicting no change between like cases. Against 24 measured levels of transition metals placed likewise, HSE06 was 0.18 eV off on average (13% of the gap). That passed our check. Against 9 measured levels in insulators, which are less surely assigned, HSE06 gave a value for 7, and was 0.54 eV off on average (8% of the insulator's calculated gap), mostly too low. That missed our marks, but beat predicting no change between like cases. Against 36 measured valence offsets at insulators, HSE06 was 0.73 eV off on average (36% of their size), mostly too low. That missed our marks, but beat predicting no change between like cases. HSE06's isotropic hyperfine couplings were a median of 22% from 9 measured ones. That missed our marks, but beat predicting no change between like cases. A 4×4 k-mesh moved r²SCAN's formation energies of seven defects by up to 0.03 eV (about 1%) in a stack on Si that is 12 Å wide, and a Si vacancy's by 0.18 eV (about 5%) in one of 11 Å. The search for forms had one round unless the method says two, and it can miss a lower one, above all in a glass. After one round, a harder search put some charge over 0.1 eV lower in r²SCAN in 18 of 70 random defects, by 0.55 eV on average (19% of those formation energies) and up to 1.3. After two, a third round did so in 8 of 50 others, by 0.47 eV on average (23% of those formation energies) and up to 1.0. A state with fewer than two unpaired electrons had our DFT code's light search for lower electronic states, and its standard one lowered none of 180 such states. In 139 defects, VASP's r²SCAN levels on the same structures differed by 0.02 eV on average (0.8% of the first layer's HSE06 gap).", "notes": ["None of the other charges that were tried gave HSE06 a deep level in that range. This cell can't show a shallow level.", "The defect may have further levels in its own layer's wider gap, since a charge whose orbital lies in the bands of amorphous InGa₃Zn₂O₈ can't be kept on it here.", "In HSE06 the valence band of amorphous HfO₂ reaches into the gap of amorphous InGa₃Zn₂O₈, to 0.08 eV, so a level or a Fermi level under that lies in that band."], "conventions": "Edges, levels and orbitals count from each functional's own valence edge of amorphous InGa₃Zn₂O₈, where that layer comes nearest to the defect. A formation energy has the Fermi level there, and exchanges atoms with α-Ga and hcp Hf. A solid element has its r²SCAN structure, a dense k-mesh, and no spin unless it's Cr, Mn, Fe, Co or Ni. A hybrid's energy for a metal is a doubtful zero, as the program often warned there of an unstable state, and its search lowered Co and Ni by 0.1 to 0.3 eV an atom. Atoms keep their numbers in the clean stack. The near atoms' places count from the defect's centre, with z across the layers. Each is at its periodic image nearest that, so a bond may cross the cell's edge. An IAO charge is an atom's charge in our DFT code's intrinsic atomic orbitals.", "the_site_in_the_clean_stack_in_HSE06": {"atoms": [{"atom": "Hf151", "bonds_angstrom": ["O 1.967", "O 2.004", "O 2.069", "O 2.095", "O 2.172", "O 2.593"], "iao_charge": 1.57}]}, "band_edges_eV": {"HSE06": {"amorphous InGa₃Zn₂O₈": {"valence": 0.0, "conduction": 2.86}, "amorphous HfO₂": {"valence": 0.08, "conduction": 5.64}}, "HISS": {"amorphous InGa₃Zn₂O₈": {"valence": 0.0, "conduction": 3.81}, "amorphous HfO₂": {"valence": 0.14, "conduction": 6.5}}, "TASK": {"amorphous InGa₃Zn₂O₈": {"valence": 0.0, "conduction": 2.71}, "amorphous HfO₂": {"valence": -0.07, "conduction": 5.25}}, "r²SCAN": {"amorphous InGa₃Zn₂O₈": {"valence": 0.0, "conduction": 1.71}, "amorphous HfO₂": {"valence": -0.05, "conduction": 4.39}}}, "lowest held charges as the Fermi level rises through the gap of amorphous InGa₃Zn₂O₈": {"HSE06": ["−1"], "HISS": ["−1"], "TASK": ["−1"], "r²SCAN": ["−1"]}, "charge_states": [{"charge": "−1", "formation_energy_eV": {"HSE06": 7.7, "HISS": 8.45, "r²SCAN": 7.09}, "in_HSE06": {"net_spin_moment_mu_B": 0, "atoms": [{"atom": "Ga261", "bonds_angstrom": {"O100": 1.884, "O111": 1.886, "O200": 1.961, "O205": 2.012, "O207": 2.031}, "iao_charge": 1.07}, {"atom": "O99", "bonds_angstrom": {"Zn46": 1.93, "Hf148": 1.965, "Zn49": 2.126}, "bond_angles_degrees": [88.5, 110.2, 131.4], "iao_charge": -1.08, "iao_charge_in_the_clean_stack": -0.94}, {"atom": "Hf162", "bonds_angstrom": {"O106": 2.029, "O247": 2.06, "O204": 2.069, "O125": 2.127, "O256": 2.144, "O219": 2.175}, "iao_charge": 1.56, "iao_charge_in_the_clean_stack": 1.59}], "new_bonds_angstrom": {"Zn49–O99": 2.13, "O100–Ga261": 1.88, "O106–Hf162": 2.03, "O111–Ga261": 1.89, "Hf178–O242": 2.66, "O200–Ga261": 1.96, "O205–Ga261": 2.01, "O207–Ga261": 2.03}, "broken_bonds_angstrom": {"O99–Hf162": 3.48}, "largest_move_of_a_host_atom_angstrom": {"within 5 Å": 0.53, "beyond": 0.83}, "included_correction_for_periodic_images_eV": 0.02, "near_atoms_angstrom": {"Ga261": [0.0, 0.0, 0.0], "O100": [-0.12, 1.87, -0.14], "O111": [-0.5, -1.68, 0.69], "O200": [-1.33, -0.34, -1.4], "O205": [1.3, -1.16, -1.01], "O207": [1.26, 0.28, 1.57], "Hf154": [0.29, -1.14, -2.89], "Hf157": [0.79, -3.08, -0.19], "O241": [0.13, 0.89, -3.22], "Ga31": [1.0, -0.62, 3.15], "O192": [-2.35, -0.67, 2.43], "Hf150": [0.51, 3.21, 1.34], "O106": [-3.42, 1.16, 0.1], "Hf149": [3.28, 0.99, 1.26], "Hf142": [-3.36, -0.22, -1.41], "Hf152": [-1.67, -2.53, 2.06], "Hf158": [-0.16, 3.28, -1.76], "O125": [-3.47, 2.23, 2.57], "O219": [-2.94, 3.93, -0.69], "Hf162": [-4.25, 2.91, 0.71], "O256": [5.3, 1.49, 1.42], "Zn46": [3.93, 2.94, 3.72], "O204": [-3.77, 4.75, 1.51], "Hf148": [3.27, -5.33, 1.55], "O247": [-5.5, 3.29, -0.88], "O99": [4.37, 4.51, 2.69], "Zn49": [4.84, -5.5, 4.51]}}, "change of HSE06's formation energy in a cell of twice the area, eV": 0.02, "higher_forms_without_the_electronic_search": {"HSE06": [{"eV_higher": 0.22, "net_spin_moment_mu_B": 0, "new_bonds_angstrom": {"In32–O233": 2.21, "O100–Ga261": 1.85, "O106–Hf162": 2.25, "O111–Ga261": 1.92, "Hf150–O207": 2.49, "O192–Ga261": 1.9, "O200–Ga261": 1.84}, "broken_bonds_angstrom": {"Ga6–O93": 2.59, "In32–O192": 3.11, "Zn50–O96": 2.55}}], "r²SCAN": [{"eV_higher": 0.08, "net_spin_moment_mu_B": 0, "new_bonds_angstrom": {"In32–O233": 2.24, "O100–Ga261": 1.86, "O106–Hf162": 2.24, "O111–Ga261": 1.92, "Hf150–O207": 2.52, "O192–Ga261": 1.92, "O200–Ga261": 1.85}, "broken_bonds_angstrom": {"In32–O192": 3.0, "O67–Hf145": 3.07}}, {"eV_higher": 0.15, "net_spin_moment_mu_B": 0, "new_bonds_angstrom": {"Ga31–O111": 2.0, "In32–O233": 2.13, "O100–Ga261": 1.81, "O106–Hf162": 2.63, "O106–Ga261": 1.92, "Hf150–O207": 2.29, "O192–Ga261": 1.87, "O200–Ga261": 1.84}, "broken_bonds_angstrom": {"Ga6–O93": 2.59, "Ga13–O107": 2.45, "In32–O192": 2.99, "O67–Hf145": 3.08}}, {"eV_higher": 0.26, "net_spin_moment_mu_B": 0, "new_bonds_angstrom": {"O100–Ga261": 1.85, "O106–Ga261": 1.91, "O111–Ga261": 1.9, "Hf150–O207": 2.46, "O200–Ga261": 1.85}}]}}], "to_add_to_HSE06's_formation_energies_eV": {"with Hf from amorphous HfO₂ that is in equilibrium with the element O": -10.39}, "charges_tried_and_not_held": {"HSE06": {"0": "the charge or a change of bonds went elsewhere in the stack"}, "r²SCAN": {"+1": "a hole lay in the stack's own filled states, wholly or in part", "0": "a hole lay in the stack's own filled states, wholly or in part"}}, "agreement_of_the_functionals": {"formation_energies_of_one_sign": "1 of 1"}, "run_times": ["r²SCAN relaxation in our DFT code, 9 runs (260 atoms): 175 to 1,354 s each on 16 vCPUs (AMD EPYC, AMD EPYC 9755, Intel Xeon Platinum 8488C).", "search of the defect's forms with the learned potential PET-MAD, 2 runs (260 atoms): 438 to 506 s each on 16 vCPUs (AMD EPYC).", "r²SCAN single point with a search for lower states in our DFT code (260 atoms): 201 s on 32 vCPUs (AMD EPYC).", "r²SCAN rough single points on the proposed forms in our DFT code, 7 runs (260 atoms): 92 to 738 s each on 16 vCPUs (AMD EPYC, AMD EPYC 9755, Intel Xeon, Intel Xeon 6975P-C, Intel Xeon Platinum 8488C).", "relaxations with a learned potential, and not DFT, 2 runs (260 atoms): 11 to 15 s each on one shared H100.", "r²SCAN single point with a search for lower states in our DFT code (260 atoms): 18 s on one H100.", "r²SCAN relaxation in our DFT code, 2 runs (260 atoms): 17 to 19 s each on one H100.", "HSE06 relaxation in our DFT code (260 atoms): 405 s on 32 vCPUs (AMD EPYC).", "HSE06 single point with a search for lower states in our DFT code (260 atoms): 1,134 s on 32 vCPUs (AMD EPYC).", "HSE06 relaxation in our DFT code, 4 runs (260 to 520 atoms): 27 to 81 s each on one H100.", "HSE06 single point with a search for lower states in our DFT code (260 atoms): 62 s on one H100.", "HISS single point with a search for lower states in our DFT code (260 atoms): 83 s on one H100.", "HISS single point with a search for lower states in our DFT code (260 atoms): 1,857 s on 32 vCPUs (Intel Xeon).", "TASK single point with a search for lower states in our DFT code (260 atoms): 19 s on one H100.", "TASK single point with a search for lower states in our DFT code (260 atoms): 219 s on 32 vCPUs (AMD EPYC).", "HSE06 relaxation in our DFT code (520 atoms): 54 s on one H200."]}